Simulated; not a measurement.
{"formula": "BaRhAl11", "space_group": "C2/m", "property": "optical response and colour of a metal", "method": {"name": "r²SCAN", "program": "dft", "known_error": "In our tests on 21 metals, its reflectance near 633 nm missed the measured one by 4 percentage points in the median, but by 19 to 28 in copper, TiN and AuAl₂, and in an earlier test by 38 in VN."}, "notes": ["The spectrum is that of independent particles, without local fields or spin–orbit coupling. The free electrons' damping isn't calculated, but taken as 0.1 eV. The transitions between bands are smeared by 0.1 eV, and their lifetimes, which would smooth peaks and dips, are left out.", "A reflectance is a flat surface's at normal incidence, and the colour is that of its mirror reflection in daylight. They and ε are means over polarisations. The film is free-standing and has that mean ε, and the sunlight is AM1.5G. The sphere is far smaller than the wavelength, and a value for a range is a mean over photon energy.", "The lowest plasmon is taken as the first energy at which ε₁ rises through zero with an ε₂ under 2, or under 5 if that zero is sharp. The strongest peak of energy loss can lie far higher. Over 8 eV ε₁ often grazes zero, so the plasmon can be many eV wide, and another zero could have counted. Its energy hasn't been tested against measurement."], "values": {"unscreened_plasma_energy_of_free_electrons_eV": 5.47, "least_unscreened_plasma_energy_over_polarisations_eV": 4.11, "polarisation_of_plasmon_and_onset": "in the direction in which the crystal conducts best", "lowest_plasmon_eV": 14.56, "interband_onset_eV": null, "reflectance_percent": {"450 nm": 70, "550 nm": 72, "633 nm": 73, "650 nm": 73}, "permittivity_at_633_nm": {"ε1": -19, "ε2": 30}, "interband_ε2": {"0.5 eV": 116, "0.75 eV": 82, "1 eV": 68, "1.25 eV": 52, "1.5 eV": 42, "2 eV": 29, "3 eV": 16, "5 eV": 5.1}, "plasmonic_quality_−ε1/ε2_at_633_nm": 0.61, "colour_CIELAB": {"L*": 88, "a*": 0, "b*": 1, "C*": 1}, "sunlight_absorbed_by_an_opaque_piece_percent": 26, "daylight_through_a_10_nm_film_percent": 14, "width_of_hyperbolic_range_eV": 0.0, "absorption_of_a_small_sphere_in_water_um2_per_um3": {"400 to 700 nm": 9.1, "700 to 1350 nm": 2.5}, "mean_interband_ε2_from_800_to_2500_nm": 68}, "structure": {"cell": {"a": 5.2, "b": 12.895, "c": 7.364, "beta": 109.74}, "sites": [["Ba", "2a", 0, 0, 0], ["Rh", "2d", 0, 0.5, 0.5], ["Al", "2c", 0, 0, 0.5], ["Al", "4e", 0.25, 0.25, 0], ["Al", "8j", 0.1161, 0.3853, 0.2447], ["Al", "8j", 0.1817, 0.1755, 0.3609]], "relaxed_in": "r²SCAN", "starting_structure": "a calculated one from the Alexandria database"}, "ground_state": {"method": "r²SCAN", "program": "dft", "energy_above_hull_meV_per_atom": 77, "magnetic_order": "none"}, "notes_on_the_results": {"notes": ["The free electrons' plasma energy is 5.47 eV (6.5 at 35° from c, 5.5 at 15° from a and 4.1 along b). The plasmon is given for light polarised in the direction in which the crystal conducts best. With the transitions between bands, the lowest plasmon lies at 14.56 eV, where that polarisation's ε₁ rises through zero and ε₂, with the free electrons' part, is 0.46.", "For light polarised in the direction in which the crystal conducts best, the ε₂ of the transitions between bands is already over 1 at 0.3 eV, the lowest energy that is looked at, so no onset is given. A clear window, in which it stays under 1 just above the plasmon, is looked for only where the plasmon lies under 5 eV.", "At 633 nm, by axis, ε is −28 + 23i perpendicular to the ab plane, −18 + 35i along a and −9.3 + 33i along b. Depending on the polarisation, the reflectance runs from 67 to 80%, a contrast of 14 points by the unrounded values.", "The absorption of a small sphere of it in water has no strong, clear peak between 0.5 and 5 eV, but rises to 70 μm² per μm³ by 5 eV. The sphere's plasmon needs ε₁ near −3.5 and a small ε₂."]}, "run_times": {"this_property": ["r²SCAN single point with independent-particle optics (13 atoms, 324 k-points, 112 bands, k·p interpolation between the k-points): 46 s on 16 vCPUs (AMD EPYC)."]}}